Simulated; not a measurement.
{"formula": "YSc2Pt9", "space_group": "P4/mmm", "property": "relaxed structure and formation energy", "method": {"name": "r²SCAN", "program": "our DFT code", "known_error": "On alloys and other crystals with few anions or none in our tests, it missed measured formation enthalpies by 0.05 eV per atom and volumes by 1.5% on average. Its competing phases and elements may have used any of our builds. Put on one zero, their energies agreed within 0.13 meV per atom in nine of ten, but about one magnetic run in fifty ended in another state."}, "notes": ["A learned potential took the relaxation's first steps, and DFT finished it. No distortion of lower symmetry was looked for, except any that an order of spins or orbitals brings, so the crystal may be unstable against one.", "The values with spin–orbit coupling rest on a further run, with no atom moved. All the others leave it out. In our tests on six compounds, our DFT code and VASP differed by 0.01 eV per atom on average in the coupling's effect on the formation energy.", "The hull is built from a list of measured and predicted phases of these elements, in the same method. Most of those were relaxed by a learned potential and then loosely by DFT, which in a few left the potential's cell as it was.", "In our tests the cohesive energies of 22 transition metals missed by 0.4 eV per atom on average, and a compound carries its elements' errors in proportion.", "The states at the Fermi level are averaged over about 0.1 eV.", "A label such as Pt1 counts that element's sites, in the structure's order.", "The formation energy is relative to hcp Y (ferromagnetic in r²SCAN, unlike the real metal; the moments lower that metal by about 40 meV per Y atom), hcp Sc (ferromagnetic in r²SCAN, unlike the real metal; the moments lower that metal by about 40 meV per Sc atom) and fcc Pt.", "Our list of phases has no other structure of this formula, so none was compared."], "structure": {"cell": {"a": 4.02, "c": 12.053}, "sites": [["Y", "1a", 0, 0, 0], ["Sc", "2g", 0, 0, 0.3362], ["Pt", "1c", 0.5, 0.5, 0], ["Pt", "2e", 0, 0.5, 0.5], ["Pt", "2h", 0.5, 0.5, 0.3371], ["Pt", "4i", 0, 0.5, 0.1748]], "relaxed_in": "r²SCAN", "before_relaxation": {"source": "a calculated one from the Alexandria database", "space_group": "P4/mmm", "cell": {"a": 4.049, "c": 12.137}, "sites": [["Y", "1a", 0, 0, 0], ["Sc", "2g", 0, 0, 0.3359], ["Pt", "1c", 0.5, 0.5, 0], ["Pt", "2e", 0, 0.5, 0.5], ["Pt", "2h", 0.5, 0.5, 0.3372], ["Pt", "4i", 0, 0.5, 0.1749]]}}, "values": {"formation_energy_eV_per_atom": -1.092, "energy_above_hull_meV_per_atom": 6, "cohesive_energy_eV_per_atom": 6.37, "band_gap_eV": 0.0, "states_at_fermi_level_per_eV_per_atom": 0.74, "unenhanced_sommerfeld_coefficient_mJ_per_K2_per_mol_of_atoms": 1.75, "density_g_per_cm3": 16.5, "volume_Å3_per_atom": 16.23, "magnetic_order": "none", "formation_energy_with_spin_orbit_eV_per_atom": -1.056, "band_gap_with_spin_orbit_eV": 0.0, "states_at_fermi_level_with_spin_orbit_per_eV_per_atom": 0.74, "dimensions_of_bonding": 3, "is_polar": false, "nearest_neighbours_Å": {"Pt–Pt": 2.8, "Sc–Pt": 2.8, "Y–Pt": 2.84}, "neighbours": {"Y": "12 Pt (4 at 2.84 and 8 at 2.91 Å) [cuboctahedron]", "Sc": "12 Pt (4 at 2.80, 4 at 2.82 and 4 at 2.84 Å) [cuboctahedron]", "Pt1": "4 Y at 2.84 Å and 8 Pt at 2.91 Å [cuboctahedron]", "Pt2": "8 Pt (4 at 2.81 and 4 at 2.84 Å) and 4 Sc at 2.82 Å [cuboctahedron]", "Pt3": "8 Pt (4 at 2.80 and 4 at 2.81 Å) and 4 Sc at 2.84 Å [cuboctahedron]", "Pt4": "2 Sc at 2.80 Å, 8 Pt (2 at 2.80, 4 at 2.84 and 2 at 2.91 Å) and 2 Y at 2.91 Å [cuboctahedron]"}, "shortest_distances_of_other_pairs_Å": {"Sc–Sc": 3.95}, "lowest_mixture_of_other_formulas": [{"formula": "ScPt3", "space_group": "Pm-3m", "share_of_atoms": 0.667, "formation_energy_eV_per_atom": -1.119, "structure_is_from": "the Materials Project"}, {"formula": "YPt3", "space_group": "Pm-3m", "share_of_atoms": 0.333, "formation_energy_eV_per_atom": -1.057, "structure_is_from": "the Materials Project"}], "energy_above_that_mixture_meV_per_atom": 6}, "notes_on_the_results": {"notes": ["The relaxed crystal is itself among the listed phases, one from Alexandria.", "No lower state came from starting with parallel or opposed spins."]}, "run_times": {"relaxation_and_ground_state": ["The learned potential PET-MAD, first guess at the structure, which DFT may not use (12 atoms): 13 s on 4 vCPUs (AMD EPYC).", "Our DFT code, r²SCAN single point, 14 runs (12 atoms): from 10 s (144 k-points, light settings) to 49 s (144 k-points, spin-polarised, light settings) on 4 vCPUs (AMD EPYC), summing to 5.1 min.", "Our DFT code, r²SCAN relaxation (12 atoms, 243 k-points, 5 steps): 9 s on 16 vCPUs (AMD EPYC).", "Our DFT code, r²SCAN single point with band energies (12 atoms, 256 k-points, bands at 115 k-points): 12 s on 16 vCPUs (AMD EPYC).", "Our DFT code, r²SCAN single point with density of states (12 atoms, 147 k-points, 1,176-point k-mesh for the density of states): 15 s on 16 vCPUs (AMD EPYC).", "Our DFT code, r²SCAN+SOC single point with density of states (12 atoms, 147 k-points, 1,176-point k-mesh for the density of states): 36 s on 16 vCPUs (AMD EPYC).", "Together these used 41 vCPU-minutes."]}}